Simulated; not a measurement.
{"formula": "Sc3Pd4Zn", "space_group": "R-3m", "property": "electric field gradients and quadrupole couplings", "method": {"name": "r²SCAN", "program": "our DFT code", "known_error": "In our tests on 74 crystals, 83 quadrupole couplings of various elements lay typically 10% from the measured ones, and within 25% four times in five, though small ones can be far off."}, "notes": ["The gradients are for atoms at rest. Vzz is the tensor's principal value of largest size. A coupling is the size of eQVzz/h, for the isotope's tabulated quadrupole moment Q (Stone, IAEA, INDC(NDS)-0833, 2021). A site's number counts its element's sites in the structure's order."], "caution": "Some of these results are doubtful; see the notes after them.", "structure": {"cell": {"a": 4.57, "c": 22.322}, "sites": [["Sc", "3a", 0, 0, 0], ["Sc", "6c", 0, 0, 0.2443], ["Pd", "6c", 0, 0, 0.1229], ["Pd", "6c", 0, 0, 0.375], ["Zn", "3b", 0, 0, 0.5]], "relaxed_in": "r²SCAN", "starting_structure": "a calculated one from the Alexandria database"}, "values": {"sites": {"Sc1": {"Vzz_1e21_V_per_m2": 0.37, "asymmetry": 0.0, "Vzz_axis": "along c (towards a neighbouring Pd)", "isotope": "45Sc", "quadrupole_coupling_size_MHz": 1.95, "highest_NQR_line_MHz": 0.417}, "Sc2": {"Vzz_1e21_V_per_m2": 0.66, "asymmetry": 0.0, "Vzz_axis": "along c (towards a neighbouring Pd)", "isotope": "45Sc", "quadrupole_coupling_size_MHz": 3.5, "highest_NQR_line_MHz": 0.75}, "Pd1": {"Vzz_1e21_V_per_m2": 6.39, "asymmetry": 0.0, "isotope": "105Pd", "quadrupole_coupling_size_MHz": 102, "highest_NQR_line_MHz": 30.6}, "Pd2": {"Vzz_1e21_V_per_m2": -3.03, "asymmetry": 0.0, "isotope": "105Pd", "quadrupole_coupling_size_MHz": 48.3, "highest_NQR_line_MHz": 14.5}, "Zn": {"Vzz_1e21_V_per_m2": -0.3, "asymmetry": 0.0, "isotope": "67Zn", "quadrupole_coupling_size_MHz": 0.877, "highest_NQR_line_MHz": 0.263}}}, "ground_state": {"method": "r²SCAN", "program": "our DFT code", "energy_above_hull_meV_per_atom": 21, "magnetic_order": "none"}, "notes_on_the_results": {"notes": ["The gradient at Pd1 and Pd2 is what is left of large parts that cancel. In our repeats of gradients over 0.3 × 10²¹ V/m² that passed our other checks, our DFT code's and VASP's sizes differed by over a quarter at 3 of 36 sites of Pd and 12 of 55 of Pt.", "At Pd1, Pd2 and Zn, a coarser mesh of k-points may change the gradient by up to a quarter, or by 0.04 × 10²¹ V/m² where it is small."]}, "run_times": {"this_property": ["Our DFT code, r²SCAN single point with electric field gradients (8 atoms, 2,916 k-points): 12 s on 16 vCPUs (AMD EPYC).", "Our DFT code, r²SCAN single point with electric field gradients (8 atoms, 1,372 k-points): 22 s on 4 vCPUs (AMD EPYC).", "Together these used 4.7 vCPU-minutes."]}}